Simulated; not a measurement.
{"property": "capture of carriers at a defect's level", "host": "bixbyite In₂O₃", "formula": "In2O3", "space_group": "Ia-3", "defect": "Be on a site of In", "symbol": "Be_In", "level": "(0/-1)", "lies_on": "site 2 of In's 2 kinds (6 O at a mean 2.19 Å in the crystal)", "series": ["Capture at the levels of Be_In in bixbyite In₂O₃", "Capture at the (0/-1) level of Be_In in bixbyite In₂O₃, alone and with a neighbouring defect", "Capture at the (0/-1) level of defects on a site of In in bixbyite In₂O₃", "Capture at the (0/-1) level of Be on a cation's site, in several hosts"], "method": "Every value is calculated by DFT, and not measured, in our plane-wave PAW DFT code. Each is under its method's name: the screened hybrid HSE06; DD-r²SCAN, which is r²SCAN with a share of 1/ε∞ = 0.232 of unscreened exact exchange; the middle-range hybrid HISS; or plain r²SCAN, whose gap is too narrow. The cell has 160 sites, on r²SCAN's lattice, with one mean-value k-point and smooth cutoffs centred on 510 eV (HSE06 and HISS) and 540 eV (DD-r²SCAN and r²SCAN). Each charge's start came from a search of many sites, shapes and spins in r²SCAN and HSE06, on an earlier build. HSE06 relaxed those starts. To find two states that a downhill path joins, one charge's structure is then given the other charge and relaxed. Each method relaxed both states at those spins, and followed each along the line through the minima, with closed shells kept unpolarised. Lower electronic states were searched for at both minima's structures, and not at the other points. The points take a looser SCF tolerance than the default, which moved a test's energy by under 0.2 meV. Where the carrier leaves its orbital on the defect, the difference of the two curves is extended as a straight line. Levels have Kumagai and Oba's correction (Phys. Rev. B 89, 195205), and count from that method's own band edges. The ions beyond the cell are added, as a second vibration that a point charge displaces, to the relaxation energies, Huang–Rhys factors, light, barriers and cross-sections. Cross-sections follow Alkauskas, Yan and Van de Walle (Phys. Rev. B 90, 075202), on each method's anharmonic curves. All take HSE06's electron–phonon coupling with the bands within 26 meV of the edge, uncorrected for the cell's charge, and a point charge's Sommerfeld factor at HSE06's harmonic mean mass. That analysis is by our own code. There is no spin–orbit coupling, dispersion term, vibrational entropy or narrowing of the gap by vibrations.", "lab_check": {"result": "This kind missed most of the marks that were set before it was compared with measurements. Only its levels passed. The figures are HSE06's, mostly for Si, Ge and GaN, and no gate oxide or silicon nitride was checked.", "levels": "Passed in HSE06 and DD-r²SCAN, and missed in the other two. 55 of 57 were found, and missed by 0.13 eV on average (10% of the gap), and by up to 0.67. DD-r²SCAN's missed by 0.13, HISS's by 0.18 and r²SCAN's by 0.28. Differences within a host missed by 0.14 eV, which is 90% of their mean size, though those over 0.2 eV had the right sign in 93% of pairs. The only three in oxides (Ga₂O₃ and ZnO) were all about 0.4 eV too shallow (34 to 71% of their depth). HSE06's gaps of GaN and AlN are 8% too narrow, and the other hybrids' 5 to 16% too wide. Oxides' gaps may be further off.", "relaxation_energies": "Missed. 20 were too large by 0.17 eV on average (53% of the measured mean), as an offset and not a factor, and the other hybrids' were larger still. In GaN about 0.07 eV of that comes from how the measured ones are defined. Changes within a host were good to 28%, and those over 0.1 eV had the right sign in 96% of pairs. Ten phonon energies were 37% too low, largely as they leave out the ions beyond the cell.", "light": "Missed. All 16 energies were too low, by 0.45 eV on average (17%; DD-r²SCAN's missed by 12% and HISS's by 11%) and by up to 1.3 in ZnO, though changes over 0.2 eV within a host all had the right sign. Ten widths in GaN were within 11% on average, but their order was unreliable.", "cross_sections": "Missed badly. 30 of 44 got a value. The 16 that release under three times their relaxation energy were off by a median factor of 10, and by up to 10⁵. The other 14 were off by a median factor of about 6,000, and by up to 10¹⁰ or more, nearly all too low, as were all 7 at attractive centres.", "barriers": "Missed. The cross-sections' own had a value for only 11, which missed by 0.02 eV on average, or as much as their size. Of the 16 classical barriers on the curves, 8 were under 0.1 eV, and the rest were 0.12 to 2.3 eV. So a high barrier or a small cross-section here doesn't show that the real capture is slow."}, "known_error": "A random sample, of 69 levels of 25 defects, was repeated in HSE06 in a cell about twice as large, at one k-point. In gaps over 2 eV the levels moved by 0.3% of the gap on average, the relaxation energies by 1.5% of their mean and the barriers by 5% of theirs. In narrower gaps those were 1.3%, 7% and 27%, the last mostly in a few cases. Cross-sections typically moved under twofold, but at worst by over 10⁵ (in Ge). By the later, fuller set of those repeats, about one in nine distances between the minima, and one in seven Huang–Rhys factors, moved by 10% or more. Searching 26 crossings in all coordinates changed their barriers by about 20% of their mean, and lowered 5 by over 0.1 eV. In a small cell, VASP's HSE06 repeated 172 sums of the two relaxation energies to 0.3% of their mean in the wider gaps, and to 0.5% in the narrower. In one more it ended in another electronic state, and was 55% higher. A barrier that rests on an extended curve is rough. Searching 61 defects again, with three times the random moves, found a lower state at 7 of their 183 stable charges (4%).", "definitions": "Q is the mass-weighted distance along the straight line from the higher charge's minimum (x = 0) to the lower's (x = 1). A charge's relaxation energy is its energy at the other's structure above its own minimum. Its phonon energy is from the cell's curvature along Q about that minimum, and its Huang–Rhys factor counts the phonons in its relaxation. A barrier on the curves is the least classical energy at which the two states meet, with the carrier at its band's edge. Tunnelling or a crossing off the line can make a real activation energy far lower, and a repulsive centre's field adds to it. Marcus's is (released − λ)²/4λ, for the mean relaxation energy λ, where the two are within twofold. A capture is inverted if it releases more than the final charge's relaxation energy. Light's energies are vertical ones, between the level and that band's edge. They're given where they lie in the gap and both charges keep the carrier on the defect, and don't show that it glows. A width is at half height, for a Gaussian. It takes one vibration along the line for all those in the cell, and so is narrower than they would give wherever soft and stiff ones both take part. A cross-section is for direct capture by many phonons alone, into one final structure, and is the coefficient over √(3kT/m), with the density-of-states mass. It leaves out capture through excited or hydrogen-like states, other vibrations, Auger capture and light, so a real one can be far larger. The carrier is taken to be in its band, though many oxides trap holes by themselves. A host's atom between the sites, with an empty site beside it, has sometimes just swung aside by about 1 Å, with its bonds whole. A small v is a vacancy.", "notes_with_values_in_HSE06_unless_they_name_another_method": ["In this host HSE06 traps a hole with no defect, about 0.12 eV from its band's edge. So a defect binds one only by as much as its level is deeper than that.", "Some of these results are doubtful; see the notes after them."], "band_gap_eV": {"HSE06": 2.6, "DD-r²SCAN": 3.52, "HISS": 3.55, "r²SCAN": 1.67}, "level_above_valence_band_eV": {"HSE06": 1.14, "DD-r²SCAN": 1.72, "HISS": 1.66, "r²SCAN": 0.52}, "distance_between_the_minima_u½Å": {"HSE06": 2.94, "DD-r²SCAN": 3.07, "HISS": 3.23, "r²SCAN": 2.4}, "longest_move_of_an_atom_Å": {"HSE06": 0.16, "DD-r²SCAN": 0.17, "HISS": 0.17, "r²SCAN": 0.14}, "part_of_each_relaxation_energy_from_ions_beyond_the_cell_eV": 0.22, "states": [{"charge": 0, "net_spin_μB": 1, "structure_in_HSE06": "One Be lies 0.85 Å from a 6-fold site of In, with 3 O at 1.60 to 1.66 Å.", "relaxation_is_a_rough_one_from_an_extended_curve_in": "r²SCAN", "relaxation_energy_eV": {"HSE06": 0.91, "DD-r²SCAN": 1.1, "HISS": 1.22, "r²SCAN": 0.46}, "phonon_energy_meV": {"HSE06": 27, "DD-r²SCAN": 28, "HISS": 28, "r²SCAN": 25}, "Huang_Rhys_factor": {"HSE06": 28.0, "DD-r²SCAN": 35.0, "HISS": 39.0, "r²SCAN": 13.0}}, {"charge": -1, "net_spin_μB": 0, "structure_in_HSE06": "One Be lies 0.85 Å from a 6-fold site of In, with 3 O at 1.60 to 1.66 Å.", "relaxation_energy_eV": {"HSE06": 1.15, "DD-r²SCAN": 1.22, "HISS": 1.3, "r²SCAN": 0.91}, "phonon_energy_meV": {"HSE06": 31, "DD-r²SCAN": 31, "HISS": 31, "r²SCAN": 33}, "Huang_Rhys_factor": {"HSE06": 33.0, "DD-r²SCAN": 35.0, "HISS": 38.0, "r²SCAN": 24.0}}], "electron_capture": {"reaction": "Be_In(0) + e⁻ → Be_In(-1)", "centre": "neutral", "energy_released_eV": {"HSE06": 1.46, "DD-r²SCAN": 1.8, "HISS": 1.89, "r²SCAN": 1.15}, "barrier_on_the_curves_eV": {"HSE06": 0.02, "DD-r²SCAN": 0.07, "HISS": 0.06, "r²SCAN": 0.01}, "Marcus's_barrier_eV": {"HSE06": 0.05, "DD-r²SCAN": 0.09, "HISS": 0.08, "r²SCAN": 0.08}, "emitted_light_eV": {"HSE06": 0.31, "DD-r²SCAN": 0.58, "HISS": 0.58, "r²SCAN": 0.23}, "absorbed_light_that_frees_the_carrier_eV": {"HSE06": 2.37, "DD-r²SCAN": 2.91, "HISS": 3.11}, "doubts_on_the_cross_section": "In HSE06 the curves cross close to the minimum at which the coupling was taken, where a coupling that is linear in the move vanishes, so the cross-section may be off tenfold or more, mostly by being too small.", "direct_multiphonon_cross_section_at_300_K_cm²": {"HSE06": 2.6e-18, "DD-r²SCAN": 1.5e-18, "HISS": 1.6e-18}, "its_range_among_the_hybrids_in_decades": 0.2, "in_HSE06": {"coupling_eV_per_u½Å": 0.0047, "coupling_taken_at": "Be_In(0)", "Sommerfeld_factor_at_300_K": 1.0, "coefficient_at_300_K_cm³_per_s": 6.5e-11, "cross_section_cm²": {"150 K": 2.6e-18, "450 K": 2.4e-18}, "its_activation_energy_near_300_K_eV": 0.0}}, "hole_capture": {"reaction": "Be_In(-1) + h⁺ → Be_In(0)", "centre": "attractive", "energy_released_eV": {"HSE06": 1.14, "DD-r²SCAN": 1.72, "HISS": 1.66, "r²SCAN": 0.52}, "barrier_rests_on_an_extended_curve_in": "HSE06, DD-r²SCAN, HISS and r²SCAN", "barrier_on_the_curves_eV": {"HSE06": 0.01, "HISS": 0.05, "r²SCAN": 0.0}, "Marcus's_barrier_eV": {"HSE06": 0.0, "DD-r²SCAN": 0.07, "HISS": 0.03, "r²SCAN": 0.01}, "emitted_light_eV": {"HSE06": 0.24, "DD-r²SCAN": 0.61, "HISS": 0.44}, "its_width_at_0_K_eV": {"DD-r²SCAN": 0.45}, "absorbed_light_that_frees_the_carrier_eV": {"HSE06": 2.29, "DD-r²SCAN": 2.94, "HISS": 2.96, "r²SCAN": 1.44}, "doubts_on_the_cross_section": "A value over 8.5e-15 cm² passes what s-wave scattering allows at 300 K, so it only shows that the capture is very fast.", "direct_multiphonon_cross_section_at_300_K_cm²": {"HSE06": 1.3e-13, "DD-r²SCAN": 1e-14, "HISS": 5.3e-14, "r²SCAN": 1.5e-13}, "its_range_among_the_hybrids_in_decades": 1.1, "in_HSE06": {"coupling_eV_per_u½Å": 0.0092, "coupling_taken_at": "Be_In(0)", "Sommerfeld_factor_at_300_K": 33.0, "coefficient_at_300_K_cm³_per_s": 7e-07, "cross_section_cm²": {"150 K": 2.7e-13, "450 K": 8.4e-14}, "its_activation_energy_near_300_K_eV": -0.03}}, "agreement_between_methods": {"the_level_lies": {"in the gap's lower half": "HSE06, DD-r²SCAN, HISS and r²SCAN"}, "the_lower_barrier_on_the_curves_is": {"neither, within 0.05 eV or both too high": "HSE06, DD-r²SCAN, HISS and r²SCAN"}, "the_electron's_capture_is": {"inverted": "HSE06, DD-r²SCAN, HISS and r²SCAN"}, "the_hole's_capture_is": {"inverted": "HSE06, DD-r²SCAN, HISS and r²SCAN"}, "range_of_λ_among_the_hybrids_as_percent_of_its_mean": 20}, "atoms_in_HSE06": {"orbital_that_takes_the_carrier": "By Löwdin's projections at x = 0.5 and one k-point, which can make like atoms differ, it has 73% on O5 (mostly p) and 9% on O7 (mostly p), and 4% on the half of the atoms that is furthest from the defect.", "bonds_and_near_distances_that_change_most_Å_from_0_to_-1": ["In2–O5 2.247 → 2.085", "In1–O5 2.252 → 2.097", "O7–In4 2.285 → 2.174", "O5–In3 2.179 → 2.076", "In3–O8 2.177 → 2.271", "In2–O3 2.279 → 2.356"], "columns": "atom | place at x = 0, in Å from the defect's middle | move to x = 1, in Å | moments at x = 0 and 1, in μB | Bader charges likewise", "nearest_atoms": ["Be1 | 0.00 0.00 0.00 | 0.01 0.00 0.00 | 0.00 0.00 | 1.75 1.76", "O1 | -0.72 0.76 -1.21 | 0.02 0.07 0.04 | 0.02 0.00 | -1.45 -1.46", "O2 | 1.26 0.79 0.59 | 0.03 0.00 0.00 | 0.00 0.00 | -1.47 -1.47", "O3 | -0.94 -1.14 0.77 | 0.02 0.04 0.06 | 0.02 0.00 | -1.45 -1.46", "O4 | 1.80 -2.01 1.19 | 0.02 -0.01 0.01 | 0.00 0.00 | -1.30 -1.30", "O5 | -0.87 -1.99 -2.04 | -0.02 0.03 0.07 | 0.82 0.00 | -0.79 -1.31", "O6 | 2.10 -1.53 -1.83 | 0.04 -0.01 -0.01 | 0.01 0.00 | -1.29 -1.30", "In1 | -2.17 -0.23 -2.56 | 0.09 -0.10 0.04 | 0.01 0.00 | 1.98 1.97", "In2 | -2.10 -2.76 -0.32 | 0.08 0.00 -0.09 | 0.01 0.00 | 1.97 1.97", "In3 | 0.91 -2.85 -2.95 | -0.14 0.06 0.06 | 0.00 0.00 | 1.97 1.97", "O7 | -0.76 -3.75 -3.98 | 0.01 -0.08 -0.09 | 0.09 0.00 | -1.28 -1.31", "O8 | 2.02 -4.29 -4.15 | -0.02 0.03 0.03 | 0.00 0.00 | -1.31 -1.32", "In4 | 0.43 -5.03 -5.46 | 0.00 0.00 0.01 | 0.00 0.00 | 1.97 1.97"]}, "curves_in_HSE06": {"columns": "x | Q in u½Å | the cell's energy in eV above its own minimum, of Be_In(0) | of Be_In(-1). Brackets mark a point that the curve leaves out, as one charge's electrons are changing their state there or before it, and a dash one that wasn't obtained.", "points": ["-1.89 | -5.56 | 2.592 | (5.949)", "-1.37 | -4.04 | 1.393 | (4.460)", "-0.89 | -2.61 | 0.594 | 3.042", "-0.43 | -1.25 | 0.139 | 1.811", "0.00 | 0.00 | 0.000 | 0.926", "0.25 | 0.73 | 0.048 | 0.533", "0.50 | 1.47 | 0.191 | 0.243", "0.75 | 2.20 | 0.423 | 0.062", "1.00 | 2.94 | (0.685) | 0.000", "1.38 | 4.05 | (0.878) | 0.151", "1.75 | 5.14 | – | 0.615", "2.11 | 6.21 | – | 1.417", "2.48 | 7.29 | – | 2.620"]}, "host_crystal": {"primitive_cell_Å": ["5.0785 5.0785 5.0785", "5.0785 -5.0785 -5.0785", "-5.0785 5.0785 -5.0785"], "supercell_matrix": [[-1, 1, 0], [-1, -1, -2], [-1, -2, -1]], "nearest_image_Å": 14.4, "means_over_directions_in_r²SCAN": {"optical_permittivity": 4.31, "static_permittivity": 10.5, "mean_longitudinal_optical_phonon_meV": 70}, "masses_of_one_band_and_valley_in_HSE06": {"electron": {"density_of_states": 0.22, "harmonic_mean": 0.22}, "hole": {"density_of_states": 5.0, "harmonic_mean": 4.4}}}, "notes_on_the_results": {"notes_with_values_in_HSE06_unless_they_name_another_method": ["The search for starts, in HSE06 or r²SCAN, met a state well under its own lowest Be_In(0), at this charge or another, in which the host had rearranged further or another defect had formed. That state wasn't taken as a start.", "In HSE06 the carrier changes its orbital on the defect between the minima. The curves keep to one orbital, so barriers beyond that change are less sure."]}, "run_times": ["HSE06 relaxation and search for lower electronic states in our DFT code, 3 runs (160 atoms): 23 to 34 s each on one H200.", "HSE06 in our DFT code: both charges' relaxations, the points of both curves, and the searches for lower electronic states (160 atoms): 224 s on one H200.", "HSE06 relaxation of the perfect supercell, and band edges in the primitive cell, in our DFT code (160 atoms): 18 s on one H200.", "HSE06 electron–phonon couplings with the band edges in our DFT code (160 atoms): 213 s on one H200.", "DD-r²SCAN in our DFT code: both charges' relaxations, the points of both curves, and the searches for lower electronic states (160 atoms): 296 s on one H200.", "DD-r²SCAN relaxation of the perfect supercell, and band edges in the primitive cell, in our DFT code (160 atoms): 17 s on one H100.", "HISS in our DFT code: both charges' relaxations, the points of both curves, and the searches for lower electronic states (160 atoms): 305 s on one H200.", "HISS relaxation of the perfect supercell, and band edges in the primitive cell, in our DFT code (160 atoms): 38 s on one H200.", "r²SCAN in our DFT code: both charges' relaxations, the points of both curves, and the searches for lower electronic states (160 atoms): 1,162 s on 32 vCPUs (AMD EPYC).", "r²SCAN relaxation of the perfect supercell, and band edges in the primitive cell, in our DFT code (160 atoms): 28 s on 32 vCPUs (AMD EPYC)."]}